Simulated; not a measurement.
{"formula": "Ca4TiN4", "space_group": "P-1", "property": "elastic stiffness", "method": {"name": "r²SCAN, from the stresses under strains of about 1% with the atoms relaxed, at 0 K", "program": "dft", "known_error": "In our tests of r²SCAN on semiconductors and insulators without moments, the bulk modulus was typically 6% from the measured one (167 crystals), and the shear modulus 4%, mostly too high (57)."}, "notes": ["The constants are the independent ones, in Voigt's notation, with x along a and y in the plane of a and b.", "The first three moduli are a polycrystal's, as Hill's means of Reuss's and Voigt's bounds, and they give the sound speeds and the Debye temperature. The hydrostatic bulk modulus is a single crystal's, in the limit of zero pressure. The minimum conductivity is Cahill's estimate of what vibrations alone would carry in the same solid fully disordered, at high temperature, and isn't the crystal's.", "An elastically stable crystal can still have unstable vibrations.", "The remaining notes are on the crystal's structure and ground state.", "The gap in r²SCAN is typically 20 to 30% too narrow, by our tests."], "structure": {"cell": {"a": 5.972, "b": 6.009, "c": 8.957, "alpha": 71.69, "beta": 79.55, "gamma": 67.97}, "sites": [["Ca", "2i", 0.2287, 0.4204, 0.3231], ["Ca", "2i", 0.2358, 0.9543, 0.1063], ["Ca", "2i", 0.2611, 0.7703, 0.5189], ["Ca", "2i", 0.2706, 0.5191, 0.9274], ["Ti", "2i", 0.284, 0.1523, 0.7435], ["N", "2i", 0.0294, 0.2916, 0.8898], ["N", "2i", 0.1186, 0.1674, 0.5718], ["N", "2i", 0.482, 0.3649, 0.696], ["N", "2i", 0.487, 0.824, 0.8639]], "relaxed_in": "r²SCAN", "starting_structure": "a measured one from the Crystallography Open Database"}, "values": {"bulk_modulus_GPa": 96.7, "shear_modulus_GPa": 48.4, "young_modulus_GPa": 125, "poisson_ratio": 0.29, "elastically_stable": true, "elastic_constants_GPa": {"C11": 177, "C12": 64.6, "C13": 59.6, "C22": 176, "C23": 65.6, "C33": 150, "C44": 42.3, "C55": 48.4, "C66": 59.9, "C14": -4.8, "C15": 8.5, "C16": -8.7, "C24": 11.2, "C25": 15.9, "C26": 2.8, "C34": -18.0, "C35": 3.6, "C36": 7.5, "C45": -2.7, "C46": 7.2, "C56": 1.5}, "density_g_per_cm3": 3.11, "hydrostatic_bulk_modulus_GPa": 95.3, "bulk_modulus_bounds_GPa": [95.3, 98.1], "shear_modulus_bounds_GPa": [45.8, 51.0], "universal_anisotropy_index": 0.6, "bulk_over_shear_modulus": 2.0, "young_moduli_along_x_y_z_GPa": [140, 126, 105], "linear_compressibilities_along_x_y_z_per_TPa": [3.23, 2.97, 4.29], "longitudinal_sound_speed_km_per_s": 7.2, "transverse_sound_speed_km_per_s": 3.95, "mean_sound_speed_km_per_s": 4.4, "debye_temperature_K": 523, "minimum_lattice_thermal_conductivity_W_per_m_K": 1.3}, "ground_state": {"method": "r²SCAN", "program": "dft", "energy_above_hull_meV_per_atom": 0, "magnetic_order": "none"}, "run_times": {"this_property": ["r²SCAN relaxation in a fixed cell for the elastic constants, 13 runs (18 atoms, 75 k-points): from 13 s (3 steps) to 26 s (5 steps) on 16 vCPUs (AMD EPYC), summing to 4.1 min."]}}